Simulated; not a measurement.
{"formula": "CoGeTe3", "space_group": "R-3", "property": "one free layer's structure and bands, and the energy to peel it off the crystal", "method": {"name": "r²SCAN+rVV10, with HSE06 for the gap that is marked so", "program": "dft", "known_error": "In our tests its exfoliation energies lay within the wide scatter of measurements for three crystals and 35% under the one measurement for a fourth, the gaps of 11 monolayers were on average a fifth narrower than tunnelling spectra give on a substrate (which itself narrows them), and the ionisation energies of three dichalcogenides were within 0.15 eV of the usual values on a substrate, so that with the narrow gaps their affinities came out 0.4 to 0.6 eV too large, while wide-gap BN's ionisation energy was 1.5 eV too small. Those tests were all without HSE06."}, "notes": ["The layer's other figures leave out spin–orbit coupling.", "The shortest contact between the crystal's layers is Te–Te.", "The layer was relaxed with about 14 Å of vacuum between its images, keeping its symmetry, and wasn't tested for distortions or unstable vibrations. Its cell is converged to about 0.3% by its stress, with any steps made between relaxations in fixed cells.", "The space group and the ground state are the bulk crystal's, as are the sizes of the errors in the later notes, though their warnings about the method hold for the layer too.", "The remaining notes are on the crystal's structure and ground state.", "With spin–orbit coupling a gap in r²SCAN+rVV10 is usually too narrow, so it needn't be nearer the real one than the gap without."], "caution": "Some of these results are doubtful; see the notes after them.", "values": {"exfoliation_energy_meV_per_Å2": 19.8, "exfoliation_energy_meV_per_atom": 76, "layer_band_gap_eV": 0.57, "layer_gap_is_direct": false, "layer_least_direct_gap_eV": 1.08, "layer_valence_top_at": "Γ", "layer_conduction_bottom_at": "a point 0.6 of the way from Γ to K", "layer_band_gap_hse06_eV": 0.99, "layer_band_gap_with_spin_orbit_eV": 0.35, "layer_ionisation_energy_eV": 4.97, "layer_electron_affinity_eV": 4.4, "layer_magnetic_order": "none", "layer_thickness_between_outermost_nuclei_Å": 3.13, "layer_strain_when_freed_percent": -0.3, "layer_spacing_in_the_crystal_Å": 6.66, "shortest_contact_between_layers_Å": 4.11}, "structure": {"free_layer": {"layer_group_in_its_standard_setting": "p-31m", "cell": {"a": 6.653, "b": 6.653, "gamma": 120.0}, "columns": ["element", "x", "y", "height_Å"], "atoms": [["Co", 0.3333, 0.6667, 0.0], ["Co", 0.6667, 0.3333, 0.0], ["Ge", 0.0, 0.0, -1.194], ["Ge", 0.0, 0.0, 1.194], ["Te", 0.0, 0.3879, -1.563], ["Te", 0.3879, 0.0, -1.563], ["Te", 0.6121, 0.6121, -1.563], ["Te", 0.0, 0.6121, 1.563], ["Te", 0.3879, 0.3879, 1.563], ["Te", 0.6121, 0.0, 1.563]], "relaxed_in": "r²SCAN+rVV10"}, "bulk_crystal": {"cell": {"a": 6.674, "c": 19.97}, "sites": [["Co", "6c", 0, 0, 0.1656], ["Ge", "6c", 0, 0, 0.44], ["Te", "18f", 0.0031, 0.3887, 0.4221]], "relaxed_in": "r²SCAN+rVV10", "starting_structure": "a calculated one from the Alexandria database"}}, "ground_state": {"method": "r²SCAN+rVV10", "program": "dft", "energy_above_hull_meV_per_atom": 39, "magnetic_order": "none"}, "notes_on_the_results": {"notes": ["Those differ slightly, which adds to the error of any difference between the runs, and can by itself fail a check.", "Where the edges lie is less sure than the gap, since other valleys may come close.", "In HSE06, by the DFT code, at the same positions and without spin–orbit coupling, the layer's gap is 0.99 eV, indirect by 0.61 eV. If this gap lies between the filled and the empty d levels of Co, HSE06 may overstate it, since in pyrite it sets such levels over 1 eV farther apart than GW does (Zhang and Jiang, 2021, Front. Chem. 9, 747972). The crystal's gap in HSE06 is 0.71 eV.", "In the DFT code's r²SCAN+rVV10, the layer's gap is 0.35 eV with spin–orbit coupling and 0.57 eV without.", "The remaining notes are on the crystal's structure and ground state.", "In r²SCAN+rVV10, a gap as narrow as this crystal's is often half the real one, or less."]}, "run_times": {"this_property": ["r²SCAN+rVV10 single point, 7 runs (10 atoms): from 11 s (25 k-points, cell with vacuum) to 31 s (150 k-points) on 4 vCPUs (AMD EPYC), summing to 2.0 min.", "r²SCAN+rVV10 single point, 2 runs (10 atoms, 150 k-points): 12 s each on 16 vCPUs (AMD EPYC).", "r²SCAN+rVV10 relaxation in a fixed cell, 3 runs (10 atoms, 25 k-points, cell with vacuum, 5 steps): 9 to 11 s each on 16 vCPUs (AMD EPYC), summing to 30 s.", "r²SCAN+rVV10 single point with band energies, 5 runs (10 atoms, 25 k-points, cell with vacuum): from 11 s (bands at 21 k-points) to 21 s (bands at 67 k-points) on 16 vCPUs (AMD EPYC), summing to 78 s.", "r²SCAN+rVV10 single point with band energies (10 atoms, 25 k-points, bands at 12 k-points, cell with vacuum): 19 s on 4 vCPUs (AMD EPYC).", "HSE06 single point with band energies (10 atoms, 32 k-points, bands at 2 k-points, cell with vacuum): 37 s on 32 vCPUs (AMD EPYC).", "HSE06 single point (10 atoms, 32 k-points, cell with vacuum): 27 s on 32 vCPUs (AMD EPYC).", "HSE06 single point with band energies (10 atoms, 4×4×4 k-mesh, bands at 4 k-points): 40 s on 16 vCPUs (AMD EPYC).", "HSE06 single point (10 atoms, 4×4×4 k-mesh): 70 s on 16 vCPUs (AMD EPYC).", "r²SCAN+rVV10+SOC single point with band energies, 2 runs (10 atoms, 32 k-points, cell with vacuum): 20 s (with a search for the band edges over many further k-points) and 24 s (bands at 13 k-points) on 16 vCPUs (AMD EPYC).", "Together these used 2.0 vCPU-hours."]}}